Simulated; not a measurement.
{"formula": "Ba2YIn2Bi4", "space_group": "C2/m", "property": "plasma frequency and Fermi velocity", "method": {"name": "r²SCAN+rVV10", "program": "The DFT code and BoltzTraP2 26.3.1", "known_error": "In our tests on 28 metals, its plasma frequencies missed the measured ones by 13% in the median and were mostly too high, most of all in the magnets Fe and FeSn, at 1.7 and 2.6 times the measured."}, "notes": ["BoltzTraP2 interpolated the bands from 1334 irreducible k-points. The sums over the Fermi surface are at 300 K, without spin–orbit coupling. The plasma frequency is Drude's, unscreened. All electrons are taken to have one mean free path λ, which isn't calculated. Correlations that make electrons heavier are left out."], "values": {"plasma_frequency_eV": 2.77, "rms_fermi_velocity_1e5_m_per_s": 5.78, "resistivity_times_mean_free_path_1e-16_ohm_m2": 40.0, "lowest_plasma_frequency_eV": 1.76, "highest_plasma_frequency_eV": 3.32, "resistivity_times_mean_free_path_along_best_axis_1e-16_ohm_m2": 28.3, "resistivity_times_mean_free_path_along_worst_axis_1e-16_ohm_m2": 83.1}, "structure": {"cell": {"a": 17.402, "b": 4.729, "c": 8.24, "beta": 112.67}, "sites": [["Ba", "4i", 0.1285, 0, 0.6003], ["Y", "2a", 0, 0, 0], ["In", "4i", 0.3343, 0, 0.0243], ["Bi", "4i", 0.1995, 0, 0.2166], ["Bi", "4i", 0.4886, 0, 0.7317]], "relaxed_in": "r²SCAN+rVV10", "starting_structure": "a calculated one from the Alexandria database"}, "ground_state": {"method": "r²SCAN+rVV10", "program": "dft", "energy_above_hull_meV_per_atom": 44, "magnetic_order": "none"}, "notes_on_the_results": {"notes": ["The plasma frequency is 3.32 eV at 8° from a, 2.97 along b and 1.76 at 8° from the normal to the ab plane, with a root mean square of 2.77. On their own k-mesh, these sums have 0.30 states per eV and atom at the Fermi level.", "The resistivity times λ is 28.3 × 10⁻¹⁶ Ω m² at 11° from a, 36.2 along b and 83.1 at 11° from the normal to the ab plane, with a harmonic mean of 40.0."]}, "run_times": {"this_property": ["r²SCAN+rVV10 single point with band energies, 7 runs (9 atoms, 160 k-points): from 11 s (bands at 72 k-points) to 49 s (bands at 1,334 k-points) on 16 vCPUs (AMD EPYC), summing to 3.0 min.", "BoltzTraP2, band interpolation and Boltzmann transport, 4 runs (9 atoms, 5 bands): from 3 s (72 irreducible k-points) to 13 s (1,334 irreducible k-points) on 4 vCPUs (AMD EPYC), summing to 27 s.", "Together these used 50 vCPU-minutes."]}}